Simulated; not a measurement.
{"formula": "CuMnPdO4", "space_group": "Imma", "property": "dielectric response", "method": {"name": "PBEsol+U (U = 3.9 eV on Mn) perturbation theory, at 0 K, in its magnetic order", "program": "dft", "known_error": "In our tests of PBEsol on magnetic insulators, nearly all with a U, the electronic permittivity was typically 17% above the measured one (17 crystals, whose mean errors ran from 5 to 40%), and the static one typically 15% off, mostly too high, and at worst by about 43% (19, many measured at room temperature)."}, "notes": ["The indices and the reflectance, at normal incidence, hold well below the gap and above the vibrations, and the polarisability is by Clausius and Mossotti's relation. A single permittivity is a mean over directions, and the single index and the reflectance follow from the mean electronic permittivity. The principal indices are listed lowest first, and the birefringence is their spread.", "Tensors have x along a and y in the plane of a and b, and a Born tensor is that of the atom at its site's listed position, with a row for each direction of the field. An element's sites are numbered in the structure's order.", "The listed frequencies are harmonic, at Γ and transverse, with each degenerate set given once. Stability away from Γ wasn't calculated.", "The remaining notes are on the crystal's structure and ground state.", "r²SCAN binds monovalent Cu in oxides too weakly against divalent Cu and the metal, by about 0.1 eV for each Cu atom in our test against measurement. So it makes Cu₂O unstable against CuO and Cu, though the real one is stable.", "In our tests on oxides, the gap in r²SCAN with a U missed measured ones by 0.5 eV on average, and was about as often too wide as too narrow.", "r²SCAN+U can choose the wrong magnetic order, or give one to a crystal that really has none."], "caution": "Some of these results are doubtful; see the notes after them.", "values": {"static_permittivity": 22.7, "electronic_permittivity": 18.9, "ionic_permittivity": 3.82, "refractive_index": 4.34, "principal_refractive_indices": [3.958, 4.228, 4.798], "birefringence": 0.84, "reflectance_below_the_gap": 0.391, "electronic_polarisability_Å3_per_formula_unit": 15.6, "static_permittivity_tensor": [[28.4, 0, 0], [0, 20.9, 0], [0, 0, 18.8]], "electronic_permittivity_tensor": [[23.0, 0, 0], [0, 17.9, 0], [0, 0, 15.7]], "born_charges_e": [{"site": "Cu", "mean": 0.49, "tensor": [[0.92, 0, 0], [0, 0.12, 0], [0, 0, 0.44]]}, {"site": "Mn", "mean": 2.89, "tensor": [[4.3, 0, 2.01], [0, 1.62, 0], [1.78, 0, 2.76]]}, {"site": "Pd", "mean": 2.14, "tensor": [[1.11, 0, 0], [0, 3.86, 0.93], [0, -0.09, 1.44]]}, {"site": "O1", "mean": -1.25, "tensor": [[-1.73, 0, 0], [0, -0.32, -0.53], [0, -1.0, -1.71]]}, {"site": "O2", "mean": -1.51, "tensor": [[-1.44, 0, -1.19], [0, -2.48, 0], [-0.17, 0, -0.6]]}], "infrared_active_frequencies_cm-1": [128, 130, 142, 155, 163, 220, 239, 252, 294, 353, 393, 424, 481, 492, 495, 512, 549, 557, 558, 578], "permittivity_that_each_adds": [0.07, 0.17, 0.0, 0.07, 0.0, 0.36, 0.62, 0.05, 0.01, 0.15, 0.16, 0.01, 0.0, 0.47, 0.81, 0.78, 0.03, 0.03, 0.01, 0.01], "other_optical_frequencies_cm-1": [129, 133, 139, 176, 246, 304, 312, 339, 381, 406, 423, 423, 426, 463, 468, 478, 482, 491, 526], "highest_polar_longitudinal_frequency_cm-1": 579}, "structure": {"cell": {"a": 5.798, "b": 6.017, "c": 8.805}, "sites": [["Cu", "4e", 0, 0.25, 0.6392], ["Mn", "4c", 0.25, 0.25, 0.25], ["Pd", "4a", 0, 0, 0], ["O", "8h", 0, 0.0299, 0.2323], ["O", "8i", 0.2368, 0.25, 0.9996]], "relaxed_in": "r²SCAN+U (U = 1.7 eV on Mn)", "starting_structure": "a calculated one from the Alexandria database"}, "ground_state": {"method": "r²SCAN+U", "program": "dft", "energy_above_hull_meV_per_atom": 100, "magnetic_order": "antiferromagnetic"}, "notes_on_the_results": {"notes": ["In r²SCAN+U the gap is under 0.3 eV, so the crystal was relaxed again in PBEsol+U, with a U of 3.9 eV on Mn. These results are for that crystal, and the structure that is given is the one from which it began. The new cell is 0.7% smaller, and its gap on the k-mesh is 0.29 eV.", "The k-mesh may be coarse for the vibrations. It wasn't refined further, since a small error in their forces would change the static permittivity by under 4%.", "The least direct gap is only 0.46 eV in PBEsol+U, whose gaps are usually too narrow, so the electronic permittivity and the figures that grow with it may be too large. In our tests r²SCAN's ε∞ was 7% above measurement in GaAs, but 29% in Cu₂O, whose band edge has d states.", "Of the 3.82 that the ions add to the mean permittivity, 0.81 comes from the vibration at 495 cm⁻¹ (kinetic energy 73% O and 22% Mn), 0.78 from that at 512 cm⁻¹ (75% O and 21% Pd) and 0.62 from that at 239 cm⁻¹ (56% Mn, 20% Pd, 14% Cu and 10% O). The lowest vibration that adds 0.1 or more is at 130 cm⁻¹ (72% Mn, 18% Pd and 10% O), and adds 0.17. The polar vibrations' mean frequency, weighted by what each adds and taken over inverse squares, is 294 cm⁻¹. That leaves out those under 130 cm⁻¹, which together add only 0.07.", "The lowest optical vibration's kinetic energy is 61% Cu and 30% Pd, and the highest one's 92% O.", "With so narrow a gap the electronic permittivity can be far off.", "The structure's symmetry forbids piezoelectricity.", "A separate calculation in HSE06, on the structure that is given, gave a mean electronic permittivity of 10.75. HSE06 was usually the nearer to measurement in our tests on magnets, so this record's electronic permittivity and indices may be too high by more than its known error says. But with so narrow a gap HSE06's can be far off too."]}, "run_times": {"this_property": ["PBEsol+U single point, 4 runs (14 atoms, spin-polarised): from 10 s to 14 s (both of those: 72 k-points) on 4 vCPUs (Intel Xeon), summing to 47 s.", "PBEsol+U single point, 2 runs (14 atoms, spin-polarised): 13 s (384 k-points) and 13 s (245 k-points) on 16 vCPUs (AMD EPYC).", "PBEsol+U search for the lowest filling of the orbitals, 2 runs (14 atoms, 16 k-points, spin-polarised, light settings): 10 to 13 s each on 4 vCPUs (Intel Xeon).", "PBEsol+U relaxation (14 atoms, 5×5×5 k-mesh, spin-polarised, 6 steps): 17 s on 16 vCPUs (Intel Xeon).", "PBEsol+U single point with band energies, 3 runs (14 atoms, 245 k-points, spin-polarised): from 11 s (bands at 48 k-points) to 61 s (bands at 242 k-points) on 16 vCPUs, summing to 87 s.", "PBEsol+U DFPT Γ-point phonons, permittivity and Born charges with their ground state (14 atoms, 245 k-points, further k-points of its own for the field's response, spin-polarised): 2.4 min on 16 vCPUs (AMD EPYC).", "Together these used 78 vCPU-minutes."]}}